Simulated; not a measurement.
{"property": "charge levels of a point defect", "host": "4H-SiC", "formula": "SiC", "space_group": "P6_3mc", "defect": "Ge on a site of Si", "symbol": "Ge_Si", "method": "The defects' values and the gaps are calculated by DFT, and not measured. The main ones are the hybrid HSE06's, with r²SCAN's beside them where those were obtained. The program is the DFT code, a plane-wave PAW code, at 420 eV, with one mean-value k-point in each supercell. In every functional the cell is held at r²SCAN's lattice, and the host's sites and the distances between them are r²SCAN's. At each charge r²SCAN relaxed many starts in the small cell (sites, bonds made or broken, spins and random moves), and the best of those in the main cell. HSE06 then relaxed the best few at the charges that might be stable, with further starts where a carrier might settle on one atom. In the main cell the lowest states' energies add r²SCAN's change from that k-point to a 2×2×2 mesh. Charged cells have Kumagai and Oba's correction (Phys. Rev. B 89, 195205), by our own code, with the static permittivity. Band edges are the perfect crystal's in the same functional, a hybrid's from a coarse mesh plus r²SCAN's change to a fine one, and they aren't shifted to the measured gap. As a check of the size, r²SCAN's lowest structures were relaxed again in the large cell. There is no spin–orbit coupling, dispersion term or vibrational energy. Each run's spin is collinear and fixed. Open shells with no net spin were tried only on dangling bonds in a covalent crystal, or where some moments had turned over by themselves. Holes on separate anions were mostly tried only with parallel spins, so their net spin is undecided.", "known_error": "Against 60 measured levels of pairs, most of them in Si and none a deep one in an oxide, this method's HSE06 missed by 0.09 eV on average and by at most 0.42, so close levels or spins may be in the wrong order, and 14 of the 60 came out metastable or at or beyond a band's edge. Against 18 measured binding energies HSE06 missed by 0.21 eV on average and by at most 0.74, nearly always binding too strongly. Other functionals' values weren't checked against measurements. Levels in wide-gap oxides and nitrides are probably less sure, since they move with the share of exact exchange. The large cell moved about 95% of r²SCAN's levels and bindings by 0.09 eV or less, though it tends to move a layered host's further. Searching 61 defects again, with three times the random moves, found a lower state in HSE06 for 5 of them, by 0.2 to 0.5 eV, and at 7 of 183 stable charges.", "definitions": "Each charge has the lowest sites, shape and spin that were found for it, so a level may join states on unlike sites. Levels are thermodynamic. Stable charges, structures and unlabelled values are HSE06's. A level at or just beyond an edge is of a localised state, and may lie inside the real gap, above all where HSE06's is too narrow. Another functional's values are for the same charges, from its own valence band, and may lie outside its own gap. They're left out where no such state was obtained in it, or its lowest isn't counted. A state isn't counted if a carrier has over 30% of its weight spread on the far half of the atoms, so shallow, hydrogen-like levels are missing, and such a donor or acceptor shows as charged across the gap. Nor is one in which the host breaks down at an extreme charge, by joining its anions with more holes than the parts bring or by further atoms leaving their sites, though most that have a milder charge's shape do count, as do most pairs with v_O at +2. Such states weren't searched in full. A state's energy is its cell's less the perfect cell's, with its electrons exchanged at the valence band's top and no reservoir for its atoms. Its nearest atoms are in Å from its middle. An atom's moment is the spin in its share of the cell, which can be a neighbour's dangling bond's. A small v is a vacancy.", "notes_with_values_in_HSE06_unless_they_name_another_method": [], "band_gap_eV": {"HSE06": 3.14, "r2SCAN": 2.6}, "stable_charges_in_HSE06": [0], "charge_transition_levels": [], "states": [{"method": "HSE06, with r²SCAN's change to the finer mesh in its energy", "charge": 0, "stable_for_fermi_levels_eV": [0.0, 3.14], "net_spin_μB": 0, "structure": "One Ge lies on a 4-fold site of Si, with 4 C at 1.95 to 1.96 Å.", "energy_eV": {"HSE06": -3658.204}, "of_which_Kumagai_Oba_correction_eV": 0, "nearest_atoms": ["Ge 0.00 0.00 0.00", "C 1.59 -0.92 -0.66", "C 0.00 1.84 -0.65", "C -1.59 -0.92 -0.65", "C 0.00 0.00 1.96"], "next_state_found": {"method": "HSE06, with r²SCAN's change to the finer mesh in its energy", "higher_by_eV": {"HSE06": 0.03}, "net_spin_μB": 0, "structure": "One Ge lies on a 4-fold site of Si, with 4 C at 1.95 Å."}}], "search": {"charges_tried": [-2, -1, 0, 1, 2], "r2SCAN_relaxations_in_the_small_cell": 223, "r2SCAN_relaxations_in_the_main_cell": 8, "HSE06_relaxations": 2}, "host_crystal": {"lattice": "relaxed in r²SCAN", "primitive_cell_Å": ["3.0775 0.0000 0.0000", "-1.5388 2.6652 0.0000", "0.0000 0.0000 10.0765"], "atoms_Å": ["Si 0.0000 0.0000 10.0762", "Si 0.0000 0.0000 5.0380", "Si 0.0000 1.7768 2.5194", "Si 1.5388 0.8884 7.5577", "C 0.0000 0.0000 1.8885", "C 0.0000 0.0000 6.9268", "C 0.0000 1.7768 4.4143", "C 1.5388 0.8884 9.4526"], "static_permittivity_in_r2SCAN_xx_yy_zz": [9.7, 9.7, 10.4], "supercells": {"small": {"atoms": 96, "nearest_image_Å": 10.7}, "main": {"atoms": 160, "nearest_image_Å": 12.3, "matrix": [[0, 4, 0], [2, -1, -1], [-5, -2, 0]], "k_point": [0.188, 0.145, 0.25]}, "large": {"atoms": 320, "nearest_image_Å": 15.9}}}, "run_times": ["search of many r²SCAN relaxations, four at a time, in the small cell, 5 runs (96 atoms): 276 to 859 s each on 16 vCPUs (AMD EPYC).", "r²SCAN relaxation, in the main cell, 9 runs: 28 to 77 s each on 8 vCPUs (AMD EPYC).", "HSE06 band edges, in the primitive cell (8 atoms): 8 s on 32 vCPUs (AMD EPYC).", "r²SCAN band edges, in the primitive cell, 2 runs (8 atoms): 6 to 10 s each on 32 vCPUs (AMD EPYC).", "HSE06 relaxation, in the main cell, 3 runs: 5 to 6 s each on one H100.", "r²SCAN single point, in the main cell on 2×2×2 k-points, 5 runs: 32 to 39 s each on 16 vCPUs (AMD EPYC).", "r²SCAN single point, in the main cell, 2 runs: 21 to 23 s each on 8 vCPUs (AMD EPYC).", "r²SCAN relaxation, in the large cell: 31 s on 32 vCPUs (AMD EPYC).", "r²SCAN relaxation, in the large cell: 4 s on one H100."]}